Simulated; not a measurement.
{"formula": "CeOsSi", "space_group": "P4/nmm", "property": "magnetic ground state among collinear orders", "method": {"name": "r²SCAN", "program": "dft", "known_error": "On compounds of Ce, Yb and the actinides in our tests, it told rightly whether a magnet has a net moment or is an antiferromagnet in 29 of 41, and gave moments to 30 of 43 that have no magnetic order."}, "notes": ["The moments are spins alone, and a site's is that within a sphere whose radius is about 0.4 of its atom's shortest bond.", "The values with spin–orbit coupling rest on a further run, with no atom moved and the spins started along c. All the others leave it out. A small change in Ce's spin doesn't show that the coupling matters little.", "A real form can lie above another if it is made at high pressure or temperature. DFT can also misrank two forms, as r²SCAN puts rutile above anatase, and hcp Co above bcc.", "r²SCAN leaves the 4f electron of trivalent Ce at the Fermi level, which can make an insulator a metal. A partly filled 4f shell has several states in r²SCAN, and a calculation can end in one that is up to 0.1 eV per atom above the lowest.", "r²SCAN can give a metal moments that are too large, or that the real one lacks, and can choose the wrong order.", "The moment on Ce is the spin alone, without the orbital moment, which opposes the spin and is usually larger."], "caution": "Some of these results are doubtful; see the notes after them.", "values": {"magnetic_order": "antiferromagnetic", "kind_of_order_is_decided_in_this_method": false, "net_moment_μB_per_formula_unit": 0.0, "site_moments_μB": {"Ce": [0.81, -0.81]}, "with_spin_orbit": {"sizes_of_spin_moments_μB": {"Ce": 0.78}}, "without_it_on_the_same_k_points": {"sizes_of_spin_moments_μB": {"Ce": 0.81}}, "list_of_orders": [{"order": "the ground state's order (spins opposed in none of the Ce–Ce pairs at 3.89 Å, all at 5.33 Å and all at 6.92 Å)", "energy_meV_per_magnetic_atom": -0.8}, {"order": "parallel spins", "energy_meV_per_magnetic_atom": 0}, {"order": "spins opposed in 1/4 of the Ce–Ce pairs at 3.89 Å, 1/4 at 5.33 Å and none at 6.92 Å", "energy_meV_per_magnetic_atom": 8.9}, {"order": "spins opposed in all of the Ce–Ce pairs at 3.89 Å, none at 5.33 Å and all at 6.92 Å", "energy_meV_per_magnetic_atom": 11.5}]}, "structure": {"origin_choice": 2, "cell": {"a": 4.215, "c": 6.901}, "sites": [["Ce", "2c", 0.25, 0.25, 0.3181], ["Os", "2a", 0.75, 0.25, 0], ["Si", "2c", 0.25, 0.25, 0.8224]], "relaxed_in": "r²SCAN", "starting_structure": "a measured one from the Crystallography Open Database"}, "ground_state": {"method": "r²SCAN", "program": "dft", "energy_above_hull_meV_per_atom": 19}, "notes_on_the_results": {"notes": ["By their coarse meshes of k-points, the list's energies can be several meV off.", "The crystal lies 19 meV per atom above another structure of this formula, one from Alexandria in space group Pnma.", "The magnetic order is undecided, since the lowest states are too close to rank with confidence. One of them has a net moment of 1.1 μB per formula unit, and the values are for another. Spins are parallel out to 4.22 Å, and opposed in all of the Ce–Ce pairs at 5.31 Å and in none at 5.96 Å. The spins form (001) layers 2.5 to 4.4 Å apart, two up and two down.", "This is the lowest state found from ten collinear starts. The list's distances and energies, per Ce, are from rougher runs with fewer k-points, on the structure relaxed from parallel spins. With the two compared states relaxed and with the full k-points, this state lies 2.1 meV per Ce below parallel spins. The list leaves out further states, from +12.5 up."]}}